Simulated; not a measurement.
{"formula": "GdB6", "space_group": "Pm-3m", "property": "the elastic constants, and the bulk, shear and Young's moduli", "method": {"name": "small strains, starting from the crystal as relaxed in optB86b-vdW", "program": "VASP 6.6.1", "run_in": "optB86b-vdW", "as_run": ["VASP strained the relaxed crystal, in optB86b-vdW."], "in_general": "The cell is strained slightly along each independent direction, its atoms are relaxed, and the elastic constants are read from the stresses, in the ground state's own method and magnetic order. The moduli are Hill's means for a dense polycrystal at 0 K. They say how a perfect crystal gives at first, and nothing of when it yields or breaks. Our DFT code, VASP or ABINIT gives the forces and stresses, and our own scripts fit the constants to them. Outside our DFT code they also relax the atoms, and they correct VASP's stress for its cutoff."}, "notes": ["VASP strained the relaxed crystal, in optB86b-vdW."], "caution": "Some of these results are doubtful; see the notes after them.", "structure": {"cell": {"a": 4.106}, "sites": [["Gd", "1a", 0, 0, 0], ["B", "6f", 0.1987, 0.5, 0.5]], "relaxed_in": "optB86b-vdW", "starting_structure": "a measured one from the Crystallography Open Database"}, "values": {"bulk_modulus_in_GPa": 171, "shear_modulus_in_GPa": 96, "Young's_modulus_in_GPa": 243}, "notes_on_the_results": {"notes": ["Elastic constants in GPa (atoms relaxed under strains of about 2%, averaged over magnetic domains): C₁₁ = 465, C₁₂ = 23.2, C₄₄ = 51.0.", "A polycrystal, by Hill's mean: bulk modulus 171 GPa, shear modulus 96.3 GPa, Young's modulus 243 GPa, Poisson's ratio 0.26. The crystal is so anisotropic that the mean is only a rough guide, since Reuss's and Voigt's bounds put the shear modulus between 73.6 and 119 GPa."]}, "run_times": {"this_calculation": ["The learned potential PET-OMat, finite-difference Hessian to precondition DFT's relaxation, 5 runs (14 atoms): 9 to 10 s each on 4 vCPUs (AMD EPYC), summing to 46 s.", "VASP, optB86b-vdW relaxation in a fixed cell for the elastic constants, 5 runs (14 atoms, 1,400 k-points, spin-polarised): from 9.1 min (2 steps) to 32 min (3 steps) on 16 vCPUs, summing to 1.8 h.", "Together these used 28 vCPU-hours."]}}